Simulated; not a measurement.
{"formula": "PbI2", "space_group": "R-3m", "property": "one free layer's structure and bands, and the energy to peel it off the crystal", "method": {"name": "r²SCAN+rVV10, with HSE06 for the gap that is marked so", "program": "dft", "known_error": "In our tests its exfoliation energies lay within the wide scatter of measurements for three crystals and 35% under the one measurement for a fourth, the gaps of 11 monolayers were on average a fifth narrower than tunnelling spectra give on a substrate (which itself narrows them), and the ionisation energies of three dichalcogenides were within 0.15 eV of the usual values on a substrate, so that with the narrow gaps their affinities came out 0.4 to 0.6 eV too large, while wide-gap BN's ionisation energy was 1.5 eV too small. Those tests were all without HSE06."}, "notes": ["The layer's other figures leave out spin–orbit coupling.", "The shortest contact between the crystal's layers is I–I.", "The layer was relaxed with about 14 Å of vacuum between its images, keeping its symmetry, and wasn't tested for distortions or unstable vibrations. Its cell is converged to about 0.3% by its stress, with any steps made between relaxations in fixed cells.", "The space group and the ground state are the bulk crystal's, as are the sizes of the errors in the later notes, though their warnings about the method hold for the layer too.", "The remaining notes are on the crystal's structure and ground state.", "Without spin–orbit coupling, the gap in r²SCAN+rVV10 of a halide of Tl or Pb is typically about 10% too narrow.", "With spin–orbit coupling a gap in r²SCAN+rVV10 is usually too narrow, so it needn't be nearer the real one than the gap without."], "caution": "Some of these results are doubtful; see the notes after them.", "structure": {"free_layer": {"layer_group_in_its_standard_setting": "p-3m1", "cell": {"a": 4.561, "b": 4.561, "gamma": 120.0}, "columns": ["element", "x", "y", "height_Å"], "atoms": [["Pb", 0.0, 0.0, 0.0], ["I", 0.3333, 0.6667, -1.886], ["I", 0.6667, 0.3333, 1.886]], "relaxed_in": "r²SCAN+rVV10"}, "bulk_crystal": {"cell": {"a": 4.561, "c": 21.282}, "sites": [["Pb", "3a", 0, 0, 0], ["I", "6c", 0, 0, 0.245]], "relaxed_in": "r²SCAN+rVV10", "starting_structure": "a measured one from the Crystallography Open Database"}}, "values": {"exfoliation_energy_meV_per_Å2": 11.0, "exfoliation_energy_meV_per_atom": 66, "exfoliation_energy_from_a_better_stacking_meV_per_Å2": 11.2, "layer_band_gap_eV": 2.95, "layer_gap_is_direct": false, "layer_least_direct_gap_eV": 3.29, "layer_valence_top_at": "a point 0.3 of the way from Γ to K", "layer_conduction_bottom_at": "Γ", "layer_band_gap_hse06_eV": 3.3, "layer_band_gap_with_spin_orbit_eV": 2.12, "layer_ionisation_energy_eV": 6.62, "layer_electron_affinity_eV": 3.67, "layer_magnetic_order": "none", "layer_thickness_between_outermost_nuclei_Å": 3.77, "layer_strain_when_freed_percent": 0.0, "layer_spacing_in_the_crystal_Å": 7.09, "shortest_contact_between_layers_Å": 4.25}, "ground_state": {"method": "r²SCAN+rVV10", "program": "dft", "energy_above_hull_meV_per_atom": 0, "magnetic_order": "none"}, "notes_on_the_results": {"notes": ["By an estimate from runs of rigid layers, the crystal would gain 0.2 meV/Å² by sliding its layers to another stacking.", "Where the edges lie is less sure than the gap, since other valleys may come close.", "In HSE06, by the DFT code, at the same positions and without spin–orbit coupling, the layer's gap is 3.30 eV, indirect by 0.35 eV. The crystal's gap in HSE06 is 2.95 eV.", "In the DFT code's r²SCAN+rVV10, the layer's gap is 2.12 eV with spin–orbit coupling and 2.95 eV without."]}, "run_times": {"this_property": ["r²SCAN+rVV10 single point, 7 runs (3 atoms): from 5 s (100 k-points) to 9 s (25 k-points, cell with vacuum) on 4 vCPUs (Intel Xeon), summing to 50 s.", "r²SCAN+rVV10 relaxation in a fixed cell, 2 runs (3 atoms, 25 k-points, cell with vacuum, 3 steps): 18 to 21 s each on 4 vCPUs (Intel Xeon).", "r²SCAN+rVV10 single point with band energies, 10 runs (3 atoms, 25 k-points, cell with vacuum): from 7 s (bands at 12 k-points) to 18 s (bands at 50 k-points) on 4 vCPUs (Intel Xeon), summing to 1.9 min.", "HSE06 single point with band energies, 2 runs (3 atoms): 29 s (108 k-points, bands at 2 k-points) and 34 s (36 k-points, bands at 3 k-points, cell with vacuum) on 16 vCPUs (Intel Xeon).", "r²SCAN+rVV10+SOC single point with band energies (3 atoms, 36 k-points, bands at 10 k-points, cell with vacuum): 37 s on 4 vCPUs (Intel Xeon).", "r²SCAN+rVV10+SOC single point with band energies (3 atoms, 36 k-points, with a search for the band edges, cell with vacuum): 27 s on 16 vCPUs (Intel Xeon).", "Together these used 40 vCPU-minutes."]}}